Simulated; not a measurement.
{"formula": "WNi9Ge2", "space_group": "P4/mmm", "property": "electric field gradients and quadrupole couplings", "method": {"name": "r²SCAN", "program": "our DFT code", "known_error": "In our tests on 74 crystals, 83 quadrupole couplings of various elements lay typically 10% from the measured ones, and within 25% four times in five, though small ones can be far off."}, "notes": ["The gradients are for atoms at rest. Vzz is the tensor's principal value of largest size. A coupling is the size of eQVzz/h, for the isotope's tabulated quadrupole moment Q (Stone, IAEA, INDC(NDS)-0833, 2021). A site's number counts its element's sites in the structure's order.", "Spin–orbit coupling is left out, which can move the gradients at and beside W. In our tests it moved some heavy elements' by next to nothing, and Bi's in Bi₂Se₃ by over half.", "The gradient at Ni1, Ni2, Ni3 and Ni4 is less sure than the known error says. In our repeats of gradients over 0.3 × 10²¹ V/m² that passed our other checks, our DFT code's and VASP's sizes differed by over a quarter at 17 of 48 sites of Ni and 12 of 44 of Ir, against 4% of all others.", "We haven't compared a gradient at W with measurement, so the known error doesn't cover it."], "caution": "Some of these results are doubtful; see the notes after them.", "values": {"sites": {"W": {"Vzz_1e21_V_per_m2": 9.68, "asymmetry": 0.0}, "Ni1": {"Vzz_1e21_V_per_m2": -2.43, "asymmetry": 0.0, "isotope": "61Ni", "quadrupole_coupling_size_MHz": 9.53, "highest_NQR_line_MHz": 4.76}, "Ni2": {"Vzz_1e21_V_per_m2": -4.66, "asymmetry": 0.17, "isotope": "61Ni", "quadrupole_coupling_size_MHz": 18.2, "highest_NQR_line_MHz": 9.16}, "Ni3": {"Vzz_1e21_V_per_m2": -4.6, "asymmetry": 0.0, "isotope": "61Ni", "quadrupole_coupling_size_MHz": 18.0, "highest_NQR_line_MHz": 9.0}, "Ni4": {"Vzz_1e21_V_per_m2": -4.4, "asymmetry": 0.32, "isotope": "61Ni", "quadrupole_coupling_size_MHz": 17.2, "highest_NQR_line_MHz": 8.77}, "Ge": {"Vzz_1e21_V_per_m2": 1.04, "asymmetry": 0.0, "Vzz_axis": "along c", "isotope": "73Ge", "quadrupole_coupling_size_MHz": 4.94, "highest_NQR_line_MHz": 0.823}}}, "structure": {"cell": {"a": 3.558, "c": 10.671}, "sites": [["W", "1a", 0, 0, 0], ["Ni", "1c", 0.5, 0.5, 0], ["Ni", "2e", 0, 0.5, 0.5], ["Ni", "2h", 0.5, 0.5, 0.3331], ["Ni", "4i", 0, 0.5, 0.1669], ["Ge", "2g", 0, 0, 0.3395]], "relaxed_in": "r²SCAN", "starting_structure": "a calculated one from the Alexandria database"}, "ground_state": {"method": "r²SCAN", "program": "our DFT code", "energy_above_hull_meV_per_atom": 37, "magnetic_order": "none"}, "notes_on_the_results": {"notes": ["By Löwdin's projections, Ge's p orbital along the axis of Vzz holds 1.07 electrons, and the two across it 1.07 each on average. These counts move charge from anions to cations, so they compare only between sites with like neighbours, and to about 0.03 electron. In our tests an imbalance of under 0.2 electron followed the gradient poorly.", "At W, Ni1, Ni2, Ni3 and Ni4, a coarser mesh of k-points may change the gradient by up to a quarter, or by 0.04 × 10²¹ V/m² where it is small."]}, "run_times": {"this_property": ["Our DFT code, r²SCAN single point with electric field gradients (12 atoms, 1,296 k-points): 19 s on 16 vCPUs (AMD EPYC).", "Our DFT code, r²SCAN single point with electric field gradients (12 atoms, 726 k-points): 60 s on 4 vCPUs (Intel Xeon).", "Our DFT code, r²SCAN single point (12 atoms, 726 k-points): 40 s on 4 vCPUs (AMD EPYC).", "Together these used 12 vCPU-minutes."]}}